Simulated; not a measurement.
{"formula": "Ce3WN6", "space_group": "Cmc2_1", "property": "band gap", "method": {"name": "HSE06, without phonons or spin–orbit coupling, but for the values that name the coupling", "program": "dft", "known_error": "In our three tests on gaps that end in an empty f level, HSE06 without spin–orbit coupling lay 0 to 1.1 eV above the measured optical gap."}, "notes": ["HSE06's band edges were sought on its k-mesh, at points where the ground state's bands lie at or near their edges, and where its own levels pointed to a narrower gap. So a place that symmetry doesn't fix is usually taken from those bands, and is only rough.", "The change that spin–orbit coupling makes to the gap is from HSE06 made self-consistent with it.", "Coordinates of k are in the reciprocal axes of the conventional cell."], "structure": {"cell": {"a": 9.188, "b": 11.678, "c": 5.597}, "sites": [["Ce", "4a", 0, 0.1023, 0], ["Ce", "8b", 0.1989, 0.3967, 0.0263], ["W", "4a", 0, 0.3038, 0.5681], ["N", "4a", 0, 0.2897, 0.2293], ["N", "4a", 0, 0.45, 0.6928], ["N", "8b", 0.1539, 0.2378, 0.7299], ["N", "8b", 0.1597, 0.0099, 0.2713]], "relaxed_in": "r²SCAN", "starting_structure": "a calculated one from the Alexandria database"}, "values": {"band_gap_eV": 2.46, "gap_type": "indirect, but nearly direct", "valence_top_at": "near k = (0.67, 0, 0)", "conduction_bottom_at": "near k = (0, 0.39, 0)", "least_direct_gap_eV": 2.49, "least_direct_gap_at": "zone-boundary point k = (0, 1, 0)", "band_gap_with_spin_orbit_eV": 2.39, "least_direct_gap_with_spin_orbit_eV": 2.41}, "ground_state": {"method": "r²SCAN", "program": "dft", "energy_above_hull_meV_per_atom": 0, "band_gap_eV": 1.45, "band_gap_with_spin_orbit_eV": 1.36, "magnetic_order": "none"}, "run_times": {"this_property": ["HSE06 single point with band energies, 2 runs (20 atoms): 2.3 min (3×3×3 k-mesh, bands at 3 k-points) and 8.0 min (54 k-points, bands at 8 k-points) on 16 vCPUs (Intel Xeon).", "HSE06+SOC single point with band energies (20 atoms, 3×3×3 k-mesh, bands at 3 k-points): 17 min on 16 vCPUs (Intel Xeon).", "Together these used 7.3 vCPU-hours."]}}